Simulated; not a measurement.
{"formula": "ZrFeP", "space_group": "P-62m", "property": "magnetic ground state among collinear orders", "method": {"name": "r²SCAN", "program": "dft", "known_error": "On metals of V to Ni other than oxides and halides in our tests, it told rightly whether a magnet has a net moment or is an antiferromagnet in 82 of 96, made strong magnets' net moments 14% too large on average, and gave moments to 13 of 22 that have no magnetic order. Its competing phases and elements may have used any of our builds. Put on one zero, their energies agreed within 0.13 meV per atom in nine of ten, but about one magnetic run in fifty ended in another state."}, "notes": ["The moments are spins alone, and a site's is that within a sphere whose radius is about 0.4 of its atom's shortest bond.", "r²SCAN puts the magnetic metals Cr, Fe and Co too low in energy beside many of their compounds, so one that has been made can seem unstable, most of all where that element is among its competing phases.", "Plain r²SCAN's moments in the antiferromagnetic metals that we tested were about right where the measured ones are large, but 1 to 2 μB too high where those are about 2 μB or less. Plain r²SCAN also gives moments, small or large, to many metals that have no magnetic order."], "caution": "Some of these results are doubtful; see the notes after them.", "values": {"magnetic_order": "antiferromagnetic", "kind_of_order_is_decided_in_this_method": true, "net_moment_μB_per_formula_unit": 0.0, "site_moments_μB": {"Zr": [0.1, -0.1, 0.0], "Fe": [2.15, -2.15, 2.08, -2.08]}, "list_of_orders": [{"order": "the ground state's order (spins opposed in none of the Fe–Fe pairs at 2.81 Å, none at 3.54 Å and 2/3 at 4.30 Å)", "energy_meV_per_magnetic_atom": -83}, {"order": "spins opposed in 2/3 of the Fe–Fe pairs at 2.81 Å, none at 3.54 Å and 2/3 at 4.30 Å", "energy_meV_per_magnetic_atom": -39}, {"order": "spins opposed in none of the Fe–Fe pairs at 2.81 Å, all at 3.54 Å and none at 4.30 Å", "energy_meV_per_magnetic_atom": -11.4}, {"order": "spins opposed in 2/3 of the Fe–Fe pairs at 2.81 Å, none at 3.54 Å and 1/3 at 4.30 Å", "energy_meV_per_magnetic_atom": -4.0}, {"order": "parallel spins", "energy_meV_per_magnetic_atom": 0}]}, "structure": {"cell": {"a": 6.508, "c": 3.556}, "sites": [["Zr", "3f", 0.4063, 0, 0], ["Fe", "3g", 0.7514, 0, 0.5], ["P", "1a", 0, 0, 0], ["P", "2d", "1/3", "2/3", 0.5]], "relaxed_in": "r²SCAN", "starting_structure": "a calculated one from the Open Quantum Materials Database"}, "ground_state": {"method": "r²SCAN", "program": "dft", "energy_above_hull_meV_per_atom": 22}, "notes_on_the_results": {"notes": ["By their coarse meshes of k-points, the list's energies can be several meV off.", "Spins are parallel out to 3.56 Å, and opposed in 2/3 of the Fe–Fe pairs at 4.31 Å and in none at 4.53 Å. The spins form (100) layers 1.4 to 2.8 Å apart, three up and three down.", "This is the lowest state found from 15 collinear starts. The list's distances and energies, per Fe, are from rougher runs with fewer k-points, on the structure relaxed from parallel spins. With the two compared states relaxed and with the full k-points, this state lies 88 meV per Fe below parallel spins. The list leaves out further states, from +16.4 up.", "By our own fit to the orders' energies, the couplings compete. So a non-collinear order, which this search leaves out, is likely to be lower.", "In its magnetic order, a distortion strains the crystal by up to 0.3% and shifts atoms by up to 0.02 Å, which is averaged out in the structure that is given."]}}